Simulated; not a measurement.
{"formula": "Sr3TiO5", "space_group": "I4/mcm", "property": "band gap", "method": {"name": "HSE06, without phonons or spin–orbit coupling, but for the values that name the coupling", "program": "dft"}, "notes": ["Coordinates of k are in the reciprocal axes of the conventional cell."], "values": {"band_gap_eV": 4.6, "gap_type": "direct", "valence_top_at": "zone-boundary point k = (0.5, 0.5, 0)", "conduction_bottom_at": "zone-boundary point k = (0.5, 0.5, 0)", "least_direct_gap_eV": 4.6, "band_gap_with_spin_orbit_eV": 4.6}, "structure": {"cell": {"a": 6.897, "c": 11.448}, "sites": [["Sr", "4a", 0, 0, 0.25], ["Sr", "8h", 0.1791, 0.6791, 0], ["Ti", "4b", 0, 0.5, 0.25], ["O", "4c", 0, 0, 0], ["O", "16l", 0.1453, 0.6453, 0.3474]], "relaxed_in": "r²SCAN", "starting_structure": "a calculated one from the Alexandria database"}, "ground_state": {"method": "r²SCAN", "program": "dft", "energy_above_hull_meV_per_atom": 64, "band_gap_eV": 3.47, "magnetic_order": "none"}, "notes_on_the_results": {"notes": ["Spin–orbit coupling doesn't change the gap in r²SCAN on this structure, and so is taken not to change HSE06's."], "on_the_method": {"known_error": "In our tests on 35 oxides of early transition metals to which it gave over 4 eV, HSE06's gap was always wider than the measured one, mostly an edge of absorption, by 1.0 eV on average."}}, "run_times": {"this_property": ["HSE06 single point with band energies (18 atoms, 3×3×3 k-mesh, bands at 2 k-points): 12 s on 16 vCPUs (AMD EPYC).", "r²SCAN+SOC single point with band energies (18 atoms, 32 k-points, with a search for the band edges over many further k-points): 17 s on 16 vCPUs (AMD EPYC).", "Together these used 7.7 vCPU-minutes.", "Of these, the runs added for a study of the band edges with spin–orbit coupling (methods run: r²SCAN+SOC) used 4.5 vCPU-minutes.", "A calculation may also rest on runs that weren't added for it."]}}